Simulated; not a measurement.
{"formula": "Y2Ag3ScTe6", "space_group": "C2/m", "property": "lattice thermal conductivity", "of": {"temperature_K": 300}, "method": {"name": "harmonic phonons by finite displacements in r²SCAN+rVV10", "program": "Our DFT code for the forces and phonopy 4.13 for the interpolation, with our own scripts for the force constants and sums", "known_error": "In our tests of r²SCAN, 11 of 136 crystals with a measured structure had an imaginary mode, and in 7 crystals whose lowest mode was at 20i to 73i cm⁻¹, VASP's lay within 9 cm⁻¹ of it."}, "notes": ["Wavevectors q are in the reciprocal axes of the conventional cell.", "The values leave out spin–orbit coupling.", "The remaining notes are on the crystal's structure and ground state.", "r²SCAN+rVV10 puts Cu's and Ag's filled d levels too high, so such a compound's gap is typically 0.6 to 1.1 eV too narrow, and can close.", "With spin–orbit coupling a gap in r²SCAN+rVV10 is usually too narrow, so it needn't be nearer the real one than the gap without."], "caution": "Some of these results are doubtful; see the notes after them.", "values": {"conductivity_W_per_m_K": null}, "structure": {"cell": {"a": 18.908, "b": 4.291, "c": 8.459, "beta": 102.52}, "sites": [["Ag", "2a", 0, 0, 0], ["Ag", "4i", 0.3103, 0, 0.6953], ["Y", "4i", 0.3303, 0, 0.1885], ["Sc", "2c", 0, 0, 0.5], ["Te", "4i", 0.159, 0, 0.5479], ["Te", "4i", 0.1625, 0, 0.0707], ["Te", "4i", 0.4966, 0, 0.2573]], "relaxed_in": "r²SCAN+rVV10", "starting_structure": "a calculated one from the Alexandria database"}, "ground_state": {"method": "r²SCAN+rVV10", "program": "our DFT code", "energy_above_hull_meV_per_atom": 64, "magnetic_order": "none"}, "notes_on_the_results": {"notes": ["No conductivity was calculated, since the Boltzmann equation needs every phonon to be real.", "There are imaginary modes at 1 of the 6 wavevectors that were calculated. The lowest calculated mode is 17i cm⁻¹ at q = (1/2, 1/2, 0). It has 60% of its kinetic energy on Ag, 24% on Te and 15% on Y. Ag moves furthest. So the crystal would probably distort at 0 K, unless zero-point motion prevents it. Heat can make such a structure stable, which harmonic phonons can't show."]}, "run_times": {"this_property": ["Our DFT code, r²SCAN+rVV10 single point, 109 runs: from 23 s (12 atoms, 192 k-points) to 3.4 min (24 atoms, 96 k-points) on 16 vCPUs (Intel Xeon), summing to 2.5 h.", "Our DFT code, r²SCAN DFPT permittivity and Born charges with their ground state (12 atoms, 80 k-points, further k-points of its own for the field's response): 1.8 min on 16 vCPUs (Intel Xeon).", "phonopy, phonon spectrum and thermal properties from given force constants (12 atoms): 5 s on 4 vCPUs (AMD EPYC).", "phonopy, phonon density of states from given force constants (12 atoms): 3 s on 4 vCPUs (AMD EPYC).", "Together these used 41 vCPU-hours."]}}